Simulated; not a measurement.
{"formula": "RhTiTe4", "space_group": "C2/m", "property": "Bader charges", "method": {"name": "r²SCAN+rVV10, with Bader's analysis of the density", "program": "our DFT code", "known_error": "In our tests on over 100 crystals, our DFT code's and VASP's mean charges of an element differed by 0.01 e in the median, and by about 0.3 e at most, in perchlorates, where our DFT code's match a calculation with all the electrons."}, "notes": ["Sites are numbered by element in the order of the structure's list, and are given only where an element's atoms differ by 0.05 e or more.", "A Bader charge is not an oxidation state: in a salt it's usually smaller, and in an alloy it also counts how the atoms share the space.", "Our own script averages the atoms' charges, and gives any maximum of the density on a bond between two like atoms of a non-metal or metalloid to those atoms.", "Electrons between the atoms, as in an electride, count as an atom's unless the density has a maximum there.", "The values leave out spin–orbit coupling."], "structure": {"cell": {"a": 13.809, "b": 3.773, "c": 6.201, "beta": 98.44}, "sites": [["Rh", "2a", 0, 0, 0], ["Ti", "2d", 0, 0.5, 0.5], ["Te", "4i", 0.1264, 0, 0.3739], ["Te", "4i", 0.379, 0, 0.1095]], "relaxed_in": "r²SCAN+rVV10", "starting_structure": "a calculated one from the Alexandria database"}, "values": {"mean_charges_e": {"Rh": -0.15, "Ti": 1.48, "Te": -0.33}, "charges_of_unlike_sites_e": {"Te1": -0.45, "Te2": -0.21}, "mean_basin_volumes_Å3": {"Rh": 17.2, "Ti": 10.8, "Te": 33.0}}, "ground_state": {"method": "r²SCAN+rVV10", "program": "our DFT code", "energy_above_hull_meV_per_atom": 76, "magnetic_order": "none"}, "run_times": {"this_property": ["Our DFT code, r²SCAN+rVV10 single point with Bader charges (6 atoms, 600 k-points): 19 s on 16 vCPUs (AMD EPYC)."]}}